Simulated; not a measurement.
{"formula": "AgGeSbO5", "space_group": "C2/c", "property": "self-trapping of a carrier as a small polaron", "of": {"carrier": "electron"}, "method": {"name": "r²SCAN supercell at one k-point, searched from several distortions in PBEsol, with the carrier's self-interaction avoided by taking its energy from an orbital of the distorted, neutral cell and its forces from a run with a twentieth of it, and corrected for the cell's size", "program": "VASP 6.6.1, with our DFT code for the permittivities, and pydefect 0.10.1 for the correction", "known_error": "In 34 cases in oxides and halides, of which only three were free holes, it agreed with measurement on whether a carrier traps itself."}, "notes": ["The values leave out spin–orbit coupling.", "The remaining notes are on the crystal's structure and ground state.", "r²SCAN puts Cu's and Ag's filled d levels too high, so such a compound's gap is typically 0.8 to 1.5 eV too narrow, and can close."], "caution": "Some of these results are doubtful; see the notes after them.", "structure": {"cell": {"a": 6.84, "b": 8.999, "c": 7.301, "beta": 115.1}, "sites": [["Ag", "4e", 0, 0.3361, 0.25], ["Ge", "4e", 0, 0.6876, 0.25], ["Sb", "4a", 0, 0, 0], ["O", "4e", 0, 0.0754, 0.25], ["O", "8f", 0.1061, 0.2003, 0.6164], ["O", "8f", 0.1964, 0.4319, 0.9195]], "relaxed_in": "r²SCAN", "starting_structure": "a calculated one from the Alexandria database"}, "values": {"trapping_energy_eV": null}, "ground_state": {"method": "r²SCAN", "program": "our DFT code", "energy_above_hull_meV_per_atom": 17, "magnetic_order": "none"}, "notes_on_the_results": {"notes": ["The supercell has 80 atoms, and its images lie 10.3 Å apart. In that cell, at one mean-value k-point, away from Γ, VASP relaxed two starting distortions with PBEsol, in which none gave a state that counts as trapped, and then the likeliest of them with r²SCAN. In r²SCAN, at that k-point, the undistorted cell's lowest empty orbital is 52% on O, 26% on Sb, 14% on Ge and 8% on Ag, counting only what lies within spheres about the atoms, which would miss much of it if it is s-like. The electron's level is the energy of the lowest empty orbital of the distorted, neutral cell.", "Self-trapping energy: not settled, since from one starting structure its level reached the other band edge, which a semilocal gap puts too near, and the method can't follow it there.", "In the lowest localised structure that was reached in r²SCAN, by a relaxation that didn't finish, the electron costs 1.37 eV more than a free one at the conduction-band bottom, and its level lies 0.46 eV below that edge. That energy includes anything that the crystal would gain by the same distortion without the electron. These numbers, and the structure below, are only for information and may be wrong.", "24% of its orbital is on one Sb, with 35% in all on five O nearby. The Sb's 6 bonds to O, of 1.95 to 2.00 Å, lengthen by between 0.11 and 0.16 Å.", "These energies already include pydefect's correction for the cell's small size, mostly for the ions' polarisation beyond it. It lowers the electron's energy by 0.29 eV and deepens its level by 0.55 eV, but those parts depend on the supercell. The correction uses a high-frequency permittivity of 3.8 to 4.0 by axis, and a static permittivity of 9.2 to 12.0 by axis."]}, "run_times": {"this_property": ["Our DFT code, r²SCAN single point (16 atoms, 48 k-points): 9 s on 4 vCPUs (Intel Xeon).", "Our DFT code, r²SCAN DFPT Γ-point phonons, permittivity and Born charges with their ground state (16 atoms, 120 k-points, further k-points of its own for the field's response): 1.9 min on 16 vCPUs (AMD EPYC).", "pydefect, finite-size charge corrections: 2 s on 4 vCPUs (AMD EPYC)."]}}